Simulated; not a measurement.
{"formula": "FrRbAt2O6", "space_group": "Pm", "property": "refractive index and optical absorption", "method": {"name": "r²SCAN by independent particles, moved to HSE06's gap, without excitons, local fields, phonons or spin–orbit coupling", "program": "dft", "known_error": "In our tests on 54 crystals with direct gaps over 1.2 eV, it missed the refractive index measured below the gap by 3% on average, while Abbe numbers were about a quarter too high, and absorption near the edge was often only half the measured."}, "notes": ["If p, d or f levels of At form a band edge, spin–orbit coupling mixes them, which can shrink the spread between polarisations.", "The onsets share the error of HSE06's gap. We have no test against measurement on compounds of Po or At, and in our tests on 56 of Tl, Pb or Bi, HSE06 without spin–orbit coupling missed the measured gap by 0.5 eV on average, and was usually too wide.", "Coordinates of k are in the reciprocal axes of the conventional cell.", "The remaining notes are on the crystal's structure and ground state.", "Nearly all the compounds of At and Fr from which the hull is built are copies of like elements' compounds, so a missing competing phase is likelier than usual.", "Spin–orbit coupling, left out unless a result names it, is strong in At. In our r²SCAN tests it raised four astatides' formation energies by 0.2 eV per At atom, lowered KAtF₄'s by as much, and narrowed the astatides' gaps by up to 0.9 eV.", "The gap in r²SCAN is typically 20 to 30% too narrow, by our tests.", "With spin–orbit coupling a gap in r²SCAN is usually too narrow, so it needn't be nearer the real one than the gap without."], "caution": "Some of these results are doubtful; see the notes after them.", "structure": {"cell": {"a": 4.526, "b": 6.502, "c": 6.501, "beta": 90.31}, "sites": [["Fr", "1a", 0, 0, 0], ["Rb", "1b", -0.0018, 0.5, 0.5058], ["At", "1a", 0.5158, 0, 0.5135], ["At", "1b", 0.4829, 0.5, 0.0182], ["O", "1a", 0.945, 0, 0.4902], ["O", "1b", 0.0542, 0.5, 0.9873], ["O", "2c", 0.494, 0.2273, 0.7074], ["O", "2c", 0.5039, 0.2807, 0.2197]], "relaxed_in": "r²SCAN", "starting_structure": "a guess, made by putting other elements into another crystal's structure, with its cell estimated from like compounds, by learned potentials and a fit to DFT's volumes"}, "values": {"refractive_index_at_long_wavelengths": 2.12, "electronic_permittivity": 4.5, "refractive_index_at_589_nm": 2.23, "refractive_index_at_589_nm_by_polarisation": {"along c": 2.14, "along a": 2.25, "along b": 2.28}, "birefringence_at_long_wavelengths": 0.114, "birefringence_at_589_nm": 0.142, "abbe_number": 13, "onset_of_direct_absorption_at_1_per_μm_eV": 3.07, "onset_above_band_gap_eV": 0.07, "onset_of_direct_absorption_at_10_per_μm_eV": 3.69, "direct_absorption_at_589_nm_per_μm": 0, "efficiency_of_an_ideal_solar_cell_0.5_μm_thick_by_direct_absorption_percent": 3.9}, "ground_state": {"method": "r²SCAN", "program": "dft", "energy_above_hull_meV_per_atom": 10, "magnetic_order": "none"}, "notes_on_the_results": {"notes": ["Every transition is moved up by 0.56 eV, which makes the least direct gap 2.99 eV, as in HSE06. That is also its band gap.", "The transition across r²SCAN's least direct gap, at the zone-boundary point k = (0.5, 0, 0), is allowed: its Kane energy 2|p|²/m is 2.26 eV, as a mean over polarisations.", "Some polarisation reaches 1 per μm at 3.01 eV, and at 3.23 eV all of them do, a spread of 0.23 eV. The first polarisation lies along b and the last nearly perpendicular to the ab plane, 90° apart.", "Up to 10 eV, the mean ε₂, smoothed by 0.1 eV, has peaks of 4.5 at 5.1 eV and 4.1 at 7.3 eV.", "Sunlight (AM1.5G) offers 1.9 mA/cm² above the band gap of 2.99 eV, of which a film 500 nm thick on a mirror, with no reflection at its front, absorbs 1.6. With only the radiative loss of a perfect absorber with that gap, a film's efficiency would be 3.9%.", "Spin–orbit coupling, which is left out, narrows the least direct gap by 0.92 eV, and may move the onsets by as much. The absorption at 589 nm could then be much stronger. The Abbe number would be lower, with the edge so near to blue light. A solar cell's efficiency could be far from this one."]}, "run_times": {"this_property": ["HSE06 single point with band energies (10 atoms, 54 k-points, bands at 1 k-point): 31 s on 16 vCPUs (Intel Xeon).", "r²SCAN single point with independent-particle optics, 2 runs (10 atoms, 90 k-points): 42 s (1 k-point for the optics, 17 empty bands) and 9.5 min (38 empty bands, k·p interpolation between the k-points) on 4 vCPUs (Intel Xeon).", "Together these used 49 vCPU-minutes."]}}